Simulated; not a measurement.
{"formula": "HfTi4Nb", "space_group": "P2_1/m", "property": "magnetic ground state among collinear orders", "method": {"name": "r²SCAN", "program": "dft", "known_error": "On metals with no moment on V to Ni or in an f shell in our tests, it told rightly whether a magnet has a net moment or is an antiferromagnet in 4 of 7, gave moments to 7 of 18 that have no magnetic order, and made weak magnets' moments several times too large. Its competing phases and elements may have used any of our builds. Put on one zero, their energies agreed within 0.13 meV per atom in nine of ten, but about one magnetic run in fifty ended in another state."}, "notes": ["The moments are spins alone, and a site's is that within a sphere whose radius is about 0.4 of its atom's shortest bond.", "A label such as Ti1 counts that element's sites, in the structure's order.", "The values with spin–orbit coupling rest on a further run, with no atom moved and the spins started along c. All the others leave it out.", "r²SCAN can give a metal moments that are too large, or that the real one lacks, and can choose the wrong order."], "caution": "Some of these results are doubtful; see the notes after them.", "values": {"magnetic_order": "antiferromagnetic", "kind_of_order_is_decided_in_this_method": true, "net_moment_μB_per_formula_unit": 0.0, "site_moments_μB": {"Hf": [0.13, -0.13], "Ti1": [0.85, -0.85], "Ti2": [0.81, -0.81], "Ti3": [0.91, -0.91], "Ti4": [0.87, -0.87], "Nb": [0.25, -0.25]}, "with_spin_orbit": {"sizes_of_spin_moments_μB": {"Ti": 0.85, "Nb": 0.25}}, "without_it_on_the_same_k_points": {"sizes_of_spin_moments_μB": {"Ti": {"from": 0.8, "to": 0.91}, "Nb": 0.26}}, "list_of_orders": [{"order": "the ground state's order (spins opposed in half of the Ti1–Ti1 pairs at 2.84 Å, half of the Ti2–Ti2 pairs at 2.90 Å, all of the Ti1–Ti4 pairs at 3.72 Å and half of the Ti3–Ti3 pairs at 6.04 Å)", "energy_meV_per_magnetic_atom": -34}, {"order": "spins opposed in half of the Ti1–Ti1 pairs at 2.84 Å, half of the Ti2–Ti2 pairs at 2.90 Å, none of the Ti1–Ti4 pairs at 3.72 Å and half of the Ti3–Ti3 pairs at 6.04 Å", "energy_meV_per_magnetic_atom": -21}, {"order": "parallel spins (0.6 μB on Ti)", "energy_meV_per_magnetic_atom": 0}, {"order": "spins opposed in all of the Ti1–Ti1 pairs at 2.84 Å, all of the Ti2–Ti2 pairs at 2.90 Å, all of the Ti1–Ti4 pairs at 3.72 Å and all of the Ti3–Ti3 pairs at 6.04 Å (0.4 μB on Ti)", "energy_meV_per_magnetic_atom": 6.6}]}, "structure": {"cell": {"a": 7.522, "b": 3.303, "c": 9.365, "beta": 107.18}, "sites": [["Hf", "2e", 0.1833, 0.25, 0.0525], ["Ti", "2e", 0.4651, 0.25, 0.8711], ["Ti", "2e", 0.513, 0.25, 0.3762], ["Ti", "2e", 0.81, 0.25, 0.6814], ["Ti", "2e", 0.8605, 0.25, 0.2206], ["Nb", "2e", 0.1622, 0.25, 0.5452]], "relaxed_in": "r²SCAN", "starting_structure": "a calculated one from the Alexandria database"}, "ground_state": {"method": "r²SCAN", "program": "dft", "energy_above_hull_meV_per_atom": 82}, "notes_on_the_results": {"notes": ["By their coarse meshes of k-points, the list's energies can be several meV off.", "Spins are opposed in half of the Ti1–Ti1 pairs at 2.84 Å and in half of the Ti2–Ti3 pairs at 2.85 Å.", "This is the lowest state found from 55 collinear starts. The list's distances and energies, per Ti, are from rougher runs with fewer k-points, on one structure close to the final one. With the two compared states relaxed and with the full k-points, this state lies 28 meV per Ti below parallel spins. The list leaves out further states, from +7.2 up.", "In its magnetic order, a distortion strains the crystal by up to 0.3% and shifts atoms by up to 0.04 Å, which is averaged out in the structure that is given."]}}